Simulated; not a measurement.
{"material": "amorphous Zr₅₇Ba₃₃Ti₁₀ oxide", "family": "optical oxide films and glasses", "design": {"base": "Zr", "second": "Ti", "second_percent": 10, "third": "Ba", "third_percent": 33, "fourth": null, "fourth_percent": 0}, "nominal_atomic_percent": {"Ba": 12.36, "O": 62.55, "Ti": 3.75, "Zr": 21.35}, "method": "One cell of this glass, which learned potentials quenched from the melt and DFT then relaxed. One cell's values scatter about the glass's. Springs kept the hot anions from pairing. So fast a quench leaves more disorder than a real glass has, and the composition may really crystallise or unmix. VASP then calculated the cells in r²SCAN+rVV10 at one k-point, without spin. A cell counts as relaxed if no force is over 0.15 eV/Å. A learned potential proposes how the ions follow a strain or a field, and directions in which it slides are pinned. That can leave one cell's modulus a fifth too high. The moduli are Voigt's averages, an upper bound. Neighbours are counted within 1.32 times the cation's usual distance to its three nearest anions, and their means are over the cations. The mean bond length averages each kind of bond's median. The formation energy is from the elements' crystals and molecules, whose runs had their own cutoff and k-meshes, with no correction. The electrons' responses are plain r²SCAN's. The spectrum is of independent electrons on a finer mesh, with the empty bands raised by HSE06's shift. Tauc's line is fitted where α is 30,000 to 200,000 per cm, and no gap is given where it ends well below the cells' lowest transitions. The index is at 633 nm, from ε∞ in a finite field, with that spectrum's dispersion.", "check_against_measurements": {"summary": "Against measurements on dense films and bulk glasses of oxides and oxynitrides, this method's mean error, and its root-mean-square error in a change, were: density 1% low and 5% (45 cases); Young's modulus 18% low and 21% (29 cases); index 1% high and 3% (34 cases); dielectric constant κ 3% low and 37% (76 cases); Tauc gap 13% low and 23% (31 cases, and 1 with no value). Over amorphous materials of all sorts, they were 1% high and 2% for 50 bond lengths, and 1% high and 13% for 53 coordination numbers. No formation energy or thermal conductivity was compared.", "properties": {"density": {"bar": "met", "least_change_taken_as_resolved": "12%"}, "Young's modulus": {"bar": "missed, with an error in a change of 21% (23% among films), against a bar of 11% and 64% for predicting no change", "least_change_taken_as_resolved": "26%"}, "refractive index": {"bar": "missed, with an error in a change of 4.1% among films, against a bar of 3.5% and 19% for predicting no change", "least_change_taken_as_resolved": "7%"}, "dielectric constant κ": {"bar": "missed, with an error in a change of 37% (45% among films), against a bar of 15% and 90% for predicting no change", "least_change_taken_as_resolved": "57%"}, "Tauc gap": {"bar": "missed, with an error in a change of 23%, against a bar of 9% and 39% for predicting no change", "least_change_taken_as_resolved": "26%"}, "mean bond length": {"bar": "missed, with an error in a change of 2.7% among films, against a bar of 2% and 22% for predicting no change", "least_change_taken_as_resolved": "4%"}, "mean coordination number": {"bar": "missed, with an error in a change of 13% (15% among films), against a bar of 10% and 69% for predicting no change", "least_change_taken_as_resolved": "17%"}}}, "known_limit": "In the comparison with measurements, five of nine films with much La or Zr had a calculated κ of 1.6 to 1.8 times the measured one, though two of LaLuO₃ had a third too little. So a rise in κ that comes from adding either may not be real.", "atoms_in_the_cell": {"Ba": 13, "O": 63, "Ti": 3, "Zr": 22}, "density_g_per_cm3": 5.15, "youngs_modulus_gpa": 72.445, "mean_coordination": 6.421, "mean_bond_length_angstrom": 2.364, "formation_energy_ev_per_atom": -3.516, "static_dielectric_constant": 16.606, "refractive_index": 1.996, "tauc_gap_ev": 5.104, "bulk_modulus_gpa": 69.726, "shear_modulus_gpa": 27.3, "electronic_dielectric_constant": 3.858, "hse06_gap_between_levels_at_gamma_ev": 4.652, "failures": [], "structure_from_the_learned_potential": {"cubic_cell_side_angstrom": 11.725, "positions_angstrom": {"Ba": [[4.65, 6.575, 11.243], [7.739, 1.014, 11.511], [3.976, 0.648, 8.26], [2.631, 9.175, 3.731], [5.923, 0.252, 3.556], [3.42, 7.973, 8.026], [9.991, 6.212, 3.277], [10.012, 10.253, 8.95], [6.492, 4.323, 2.317], [0.458, 7.678, 10.948], [1.954, 4.647, 1.74], [6.159, 7.381, 5.041], [10.334, 1.969, 3.205]], "O": [[5.942, 8.343, 9.526], [1.567, 9.104, 1.175], [1.235, 2.106, 6.821], [11.348, 7.797, 8.151], [8.655, 5.888, 7.359], [4.633, 9.867, 7.03], [10.142, 4.012, 4.925], [3.694, 5.741, 5.697], [4.612, 11.353, 11.019], [11.27, 1.283, 9.658], [8.528, 4.99, 0.736], [10.297, 8.112, 4.984], [8.277, 10.284, 10.792], [8.859, 2.995, 10.001], [10.324, 10.414, 2.252], [9.004, 7.564, 9.431], [7.401, 8.766, 7.049], [5.259, 9.458, 3.596], [2.855, 8.723, 10.34], [7.924, 2.335, 5.261], [3.575, 1.995, 3.431], [4.465, 4.207, 0.557], [6.667, 3.853, 7.433], [1.727, 7.991, 5.961], [2.742, 11.218, 2.084], [10.658, 1.449, 5.983], [2.106, 5.706, 10.985], [10.292, 5.506, 10.312], [8.614, 11.642, 4.073], [8.857, 0.889, 8.171], [7.063, 10.491, 1.228], [11.149, 4.385, 1.862], [10.784, 9.996, 11.478], [5.847, 1.861, 1.324], [3.608, 4.913, 8.691], [4.185, 2.771, 6.509], [0.151, 10.267, 4.637], [2.663, 0.245, 5.797], [7.008, 5.679, 10.012], [6.725, 11.594, 6.231], [9.576, 2.207, 0.83], [9.922, 7.614, 0.733], [0.54, 10.449, 7.34], [9.91, 3.62, 7.6], [9.712, 10.478, 6.185], [1.509, 3.948, 4.97], [6.342, 11.023, 9.028], [0.441, 0.96, 1.345], [8.284, 8.76, 2.946], [5.832, 2.607, 10.123], [11.632, 5.763, 6.262], [5.73, 6.763, 2.337], [1.077, 1.296, 3.971], [4.842, 8.987, 0.563], [7.552, 5.281, 4.544], [2.684, 2.319, 10.031], [0.476, 4.582, 8.367], [7.371, 8.078, 0.206], [1.537, 11.253, 11.124], [1.496, 6.57, 3.436], [2.606, 2.101, 0.886], [5.711, 6.417, 7.38], [0.47, 3.467, 11.13]], "Ti": [[9.948, 2.133, 8.762], [2.206, 1.131, 2.474], [6.313, 10.247, 7.382]], "Zr": [[3.168, 10.069, 11.701], [11.646, 8.761, 6.326], [2.714, 2.215, 5.279], [4.49, 2.361, 0.031], [8.646, 6.602, 11.26], [8.999, 9.473, 0.854], [6.241, 8.664, 2.077], [11.614, 3.576, 6.321], [0.59, 0.138, 5.928], [8.358, 4.16, 5.911], [9.668, 9.882, 4.15], [1.893, 4.267, 9.697], [10.479, 5.979, 8.264], [10.262, 3.897, 0.201], [6.266, 9.897, 10.803], [8.656, 0.569, 6.016], [1.084, 1.515, 11.107], [0.301, 10.638, 1.119], [1.693, 6.012, 5.241], [7.281, 7.261, 8.372], [4.675, 4.658, 7.081], [7.134, 3.822, 9.34]]}}, "structure_relaxed_by_dft": {"cubic_cell_side_angstrom": 11.681, "positions_angstrom": {"Ba": [[4.661, 6.517, 11.241], [7.755, 0.992, 11.299], [3.931, 0.647, 8.214], [2.658, 9.183, 3.755], [5.936, 0.257, 3.477], [3.4, 7.867, 8.028], [10.02, 6.2, 3.258], [9.995, 10.197, 8.93], [6.45, 4.263, 2.3], [0.459, 7.642, 10.912], [1.955, 4.598, 1.699], [6.219, 7.358, 5.018], [10.223, 1.956, 3.165]], "O": [[5.894, 8.314, 9.5], [1.551, 9.039, 1.182], [1.271, 2.14, 6.813], [11.363, 7.782, 8.151], [8.61, 5.979, 7.244], [4.57, 9.789, 7.007], [10.183, 3.959, 4.913], [3.762, 5.706, 5.592], [4.548, 11.401, 11.068], [11.189, 1.228, 9.549], [8.457, 4.926, 0.691], [10.235, 8.098, 5.034], [8.223, 10.182, 10.726], [8.92, 2.994, 9.885], [10.284, 10.368, 2.286], [9.0, 7.525, 9.384], [7.382, 8.787, 7.046], [5.25, 9.43, 3.601], [2.858, 8.705, 10.308], [7.943, 2.335, 5.221], [3.518, 1.974, 3.381], [4.435, 4.117, 0.536], [6.706, 3.853, 7.359], [1.795, 7.972, 5.921], [2.602, 11.167, 2.084], [10.551, 1.515, 6.509], [2.131, 5.682, 10.928], [10.273, 5.501, 10.286], [8.564, 11.611, 4.106], [8.647, 0.88, 8.225], [7.024, 10.45, 1.22], [11.088, 4.346, 1.798], [10.716, 9.964, 11.465], [5.891, 1.818, 1.28], [3.608, 4.864, 8.596], [4.223, 2.731, 6.414], [0.143, 10.252, 4.672], [2.599, 0.223, 5.79], [7.019, 5.648, 9.937], [6.626, 11.564, 6.251], [9.507, 2.158, 0.812], [9.884, 7.57, 0.759], [0.586, 10.4, 7.361], [9.864, 3.794, 7.591], [9.696, 10.527, 6.206], [1.542, 3.956, 4.945], [6.225, 11.005, 9.039], [0.387, 0.976, 1.331], [8.243, 8.724, 2.969], [5.833, 2.582, 10.055], [11.643, 5.818, 6.197], [5.668, 6.717, 2.307], [0.987, 1.335, 3.992], [4.812, 8.97, 0.587], [7.611, 5.269, 4.469], [2.658, 2.267, 9.958], [0.509, 4.616, 8.314], [7.326, 8.02, 0.223], [1.483, 11.181, 11.081], [1.498, 6.567, 3.372], [2.579, 2.045, 0.852], [5.691, 6.41, 7.344], [0.458, 3.433, 11.037]], "Ti": [[9.965, 2.042, 8.504], [2.108, 1.143, 2.456], [6.228, 10.199, 7.402]], "Zr": [[3.128, 10.034, 0.006], [11.662, 8.696, 6.32], [2.693, 2.207, 5.242], [4.495, 2.252, 0.001], [8.617, 6.563, 11.22], [8.952, 9.428, 0.869], [6.218, 8.61, 2.086], [11.621, 3.656, 6.35], [0.559, 0.154, 6.004], [8.384, 4.174, 5.884], [9.639, 9.862, 4.182], [1.918, 4.235, 9.643], [10.396, 5.985, 8.247], [10.196, 3.841, 0.129], [6.209, 9.865, 10.795], [8.527, 0.571, 6.071], [1.057, 1.484, 11.029], [0.292, 10.594, 1.152], [1.755, 6.008, 5.171], [7.245, 7.248, 8.344], [4.712, 4.618, 7.004], [7.178, 3.774, 9.279]]}}, "run_times": ["melt and quench on the learned potential PET-MAD-S 1.6 (with VASP's single points, to correct its pressure), 6 runs (99 to 101 atoms): 4,498 to 5,529 s each on 4 vCPUs (AMD EPYC, Intel Xeon).", "r²SCAN+rVV10 relaxation in VASP, 6 runs (99 to 101 atoms): 421 to 1,488 s each on 16 vCPUs (AMD EPYC, Intel Xeon).", "r²SCAN response to a field in VASP, 4 runs (99 to 101 atoms): 1,454 to 3,040 s each on 16 vCPUs (AMD EPYC, Intel Xeon).", "r²SCAN+rVV10 force constants in VASP, 4 runs (99 to 101 atoms): 567 to 890 s each on 16 vCPUs (AMD EPYC, Intel Xeon).", "r²SCAN+rVV10 elastic constants in VASP, 5 runs (99 to 101 atoms): 1,231 to 2,272 s each on 16 vCPUs (AMD EPYC).", "HSE06 levels in VASP, 4 runs (99 to 101 atoms): 367 to 484 s each on 16 vCPUs (AMD EPYC).", "r²SCAN optical spectrum in VASP, 4 runs (99 to 101 atoms): 1,038 to 1,619 s each on 16 vCPUs (AMD EPYC).", "r²SCAN+rVV10 elastic constants in VASP, with no result: 1,868 s on 16 vCPUs (AMD EPYC)."]}